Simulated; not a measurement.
{"formula": "AmIrIn", "space_group": "P-62m", "property": "plasma frequency and Fermi velocity", "method": {"name": "r²SCAN", "program": "The DFT code and BoltzTraP2 26.3.1", "known_error": "In our tests on 28 metals, its plasma frequencies missed the measured ones by 13% in the median and were mostly too high, most of all in the magnets Fe and FeSn, at 1.7 and 2.6 times the measured."}, "notes": ["BoltzTraP2 interpolated the bands from 613 irreducible k-points. The sums over the Fermi surface are at 300 K, without spin–orbit coupling, averaged over magnetic domains. The plasma frequency is Drude's, unscreened. All electrons are taken to have one mean free path λ, which isn't calculated. Correlations that make electrons heavier are left out.", "In reality an actinide's 5f bands are much changed by spin–orbit coupling and by correlation, which are left out, so these figures are only a rough guide wherever those bands reach the Fermi level.", "These are the figures of the magnetic order that is given, and can change much with that order.", "The remaining notes are on the crystal's structure and ground state.", "Nearly all the compounds of Am from which the hull is built are copies of like elements' compounds, so a missing competing phase is likelier than usual.", "A partly filled 5f shell has several states in r²SCAN, and a calculation can end in one that is up to 0.1 eV per atom above the lowest, with another gap and another ranking of the magnetic orders. In our tests, r²SCAN's volumes for metals with moments on americium ran from 4 to 15% too large. In our tests against measurement, r²SCAN bound trivalent americium too weakly, by about 0.8 eV for each Am atom, and tetravalent by 0.4. So it can make americium divalent where it really isn't.", "The ground state's moments on americium are the spins alone, without the orbital moments that spin–orbit coupling brings. In trivalent americium, the usual kind, the orbital moment cancels the spin, so americium may really have no moment.", "DFT can miss strong correlation in the 5f bands of americium, so the real states at the Fermi level may be quite different.", "r²SCAN can give a metal moments that are too large, or that the real one lacks, and can choose the wrong order."], "caution": "The crystal's structure or ground state is in some doubt; see the notes after the results.", "structure": {"cell": {"a": 7.424, "c": 4.133}, "sites": [["Am", "3f", 0.4132, 0, 0], ["Ir", "1a", 0, 0, 0], ["Ir", "2d", "1/3", "2/3", 0.5], ["In", "3g", 0.7492, 0, 0.5]], "relaxed_in": "r²SCAN", "starting_structure": "a calculated one, made by putting other elements into a structure from the Materials Project or the Crystallography Open Database, with its cell estimated from like compounds, by learned potentials and a fit to DFT's volumes"}, "values": {"plasma_frequency_eV": 1.62, "rms_fermi_velocity_1e5_m_per_s": 1.72, "resistivity_times_mean_free_path_1e-16_ohm_m2": 35.1, "lowest_plasma_frequency_eV": 1.6, "highest_plasma_frequency_eV": 1.64, "resistivity_times_mean_free_path_along_best_axis_1e-16_ohm_m2": 33.8, "resistivity_times_mean_free_path_along_worst_axis_1e-16_ohm_m2": 35.7}, "ground_state": {"method": "r²SCAN", "program": "dft", "energy_above_hull_meV_per_atom": 0, "magnetic_order": "antiferromagnetic", "kind_of_order_is_decided_in_this_method": false}, "notes_on_the_results": {"notes": ["The plasma frequency is 1.60 eV in the ab plane and 1.64 along c, with a root mean square of 1.62. On their own k-mesh, these sums have 0.74 states per eV and atom at the Fermi level.", "The resistivity times λ is 35.7 × 10⁻¹⁶ Ω m² in the ab plane and 33.8 along c, with a harmonic mean of 35.1.", "The remaining notes are on the crystal's structure and ground state.", "The magnetic order is undecided, since the lowest states are too close to rank with confidence.", "Spin–orbit coupling takes the ground state's density of states at the Fermi level from 0.79 to 1.05 per eV per atom. So large a change may come from a sharp peak, and is then unreliable."]}, "run_times": {"this_property": ["r²SCAN single point with band energies, 8 runs (18 atoms, 288 k-points, spin-polarised): from 2.8 min (bands at 40 k-points) to 14 min (bands at 320 k-points) on 16 vCPUs (Intel Xeon), summing to 73 min.", "BoltzTraP2, band interpolation and Boltzmann transport, 4 runs (18 atoms, 28 bands): from 8 s (40 irreducible k-points) to 16 s (102 irreducible k-points) on 4 vCPUs (AMD EPYC), summing to 42 s.", "Together these used 20 vCPU-hours."]}}